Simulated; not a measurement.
{"series": "Ions by the loss of F from MoOₙF2, in the gas", "what_changes": "the number of O ligands, n", "about": "These values are gathered from the members' own records, and the series may have further members that aren't given here. A pair of members is compared in the methods that have both. The methods disagree on it if two put it in opposite orders, each by more than any stated margin, and it's otherwise too close to tell if one is within that margin. Signs are counted likewise. A percentage is null where the mean size is within the margin. Agreement between methods doesn't show that they're right.", "quantities": [{"quantity": "the threshold at 0 K of dissociative attachment, with the electron on what is lost, in eV", "methods_and_checks": ["A threshold is the least energy that an electron has to bring for the parts at rest, with no barrier or resonance calculated, and a negative one means that the step gives out energy. Single points in PySCF, in a triple-zeta basis with diffuse functions (quadruple zeta for CCSD(T)), on ωB97X-D3(BJ) structures, with a shared spin–orbit shift and, unless the value is vertical, zero-point energy. A member may never have been made. Each ion has the lowest form that any start reached. Other isomers weren't searched for, and may lie lower. Thresholds of attachment aren't checked against measurements."], "members": [{"member": "e⁻ + MoF2 → MoF + F⁻", "ωB97M-V": 1.92, "PBE0-D3(BJ)": 1.9, "r²SCAN-D4": 1.96, "B2GP-PLYP-D3(BJ)": 1.92, "CCSD(T)": 1.91}, {"member": "e⁻ + MoOF2 → MoOF + F⁻", "ωB97M-V": 2.25, "PBE0-D3(BJ)": 2.22, "r²SCAN-D4": 2.32, "B2GP-PLYP-D3(BJ)": 2.19, "CCSD(T)": 2.16}, {"member": "e⁻ + MoO2F2 → MoO2F + F⁻", "ωB97M-V": 2.22, "PBE0-D3(BJ)": 2.32, "r²SCAN-D4": 2.51, "B2GP-PLYP-D3(BJ)": 2.34, "CCSD(T)": 2.26}], "agreement": {"margin": 0.05, "all methods": {"on_each_member's_sign": {"agree": 3, "disagree": 0}, "on_each_pair's_order": {"agree": 2, "disagree": 0, "too_close_to_tell": 1}}, "PBE0-D3(BJ) against ωB97M-V": {"on_each_member's_sign": {"agree": 3, "disagree": 0}, "on_each_pair's_order": {"agree": 2, "disagree": 0, "too_close_to_tell": 1}, "mean_difference": 0.0167, "mean_absolute_difference_as_percent_of_the_mean_size": 2.3, "mean_absolute_difference_in_changes_between_members_as_percent_of_their_mean_size": 39.4}, "r²SCAN-D4 against ωB97M-V": {"on_each_member's_sign": {"agree": 3, "disagree": 0}, "on_each_pair's_order": {"agree": 2, "disagree": 0, "too_close_to_tell": 1}, "mean_difference": 0.133, "mean_absolute_difference_as_percent_of_the_mean_size": 6.3, "mean_absolute_difference_in_changes_between_members_as_percent_of_their_mean_size": 75.8}, "B2GP-PLYP-D3(BJ) against ωB97M-V": {"on_each_member's_sign": {"agree": 3, "disagree": 0}, "on_each_pair's_order": {"agree": 2, "disagree": 0, "too_close_to_tell": 1}, "mean_difference": 0.02, "mean_absolute_difference_as_percent_of_the_mean_size": 2.8, "mean_absolute_difference_in_changes_between_members_as_percent_of_their_mean_size": 54.5}, "CCSD(T) against ωB97M-V": {"on_each_member's_sign": {"agree": 3, "disagree": 0}, "on_each_pair's_order": {"agree": 2, "disagree": 0, "too_close_to_tell": 1}, "mean_difference": -0.02, "mean_absolute_difference_as_percent_of_the_mean_size": 2.2, "mean_absolute_difference_in_changes_between_members_as_percent_of_their_mean_size": 39.4}}}, {"quantity": "the threshold at 0 K of dissociative ionisation, in eV", "methods_and_checks": ["A threshold is the least energy that an electron has to bring for the parts at rest, with no barrier or resonance calculated, and a negative one means that the step gives out energy. Single points in PySCF, in a triple-zeta basis with diffuse functions (quadruple zeta for CCSD(T)), on ωB97X-D3(BJ) structures, with a shared spin–orbit shift and, unless the value is vertical, zero-point energy. A member may never have been made. Each ion has the lowest form that any start reached. Other isomers weren't searched for, and may lie lower. The check that follows covers only the members that are marked as within it. On 16 measured thresholds of dissociative ionisation (of halomethanes, three hydrides and three carbonyls), ωB97M-V is off by a mean of 0.25 eV (2.1%), which passes the limit of 3% that was set beforehand, as do its trends."], "members": [{"member": "e⁻ + MoF2 → MoF⁺ + F + 2 e⁻", "ωB97M-V": 13.12, "PBE0-D3(BJ)": 13.16, "r²SCAN-D4": 13.51, "B2GP-PLYP-D3(BJ)": 13.18, "CCSD(T)": 13.27}, {"member": "e⁻ + MoOF2 → MoOF⁺ + F + 2 e⁻", "ωB97M-V": 13.97, "PBE0-D3(BJ)": 13.97, "r²SCAN-D4": 14.22, "B2GP-PLYP-D3(BJ)": 13.96, "CCSD(T)": 14.04}, {"member": "e⁻ + MoO2F2 → MoO2F⁺ + F + 2 e⁻", "ωB97M-V": 15.19, "PBE0-D3(BJ)": 15.14, "r²SCAN-D4": 15.26, "B2GP-PLYP-D3(BJ)": 14.99, "CCSD(T)": 15.11}], "agreement": {"margin": 0.05, "all methods": {"on_each_member's_sign": {"agree": 3, "disagree": 0}, "on_each_pair's_order": {"agree": 3, "disagree": 0}}, "PBE0-D3(BJ) against ωB97M-V": {"on_each_member's_sign": {"agree": 3, "disagree": 0}, "on_each_pair's_order": {"agree": 3, "disagree": 0}, "mean_difference": -0.00333, "mean_absolute_difference_as_percent_of_the_mean_size": 0.2, "mean_absolute_difference_in_changes_between_members_as_percent_of_their_mean_size": 4.3}, "r²SCAN-D4 against ωB97M-V": {"on_each_member's_sign": {"agree": 3, "disagree": 0}, "on_each_pair's_order": {"agree": 3, "disagree": 0}, "mean_difference": 0.237, "mean_absolute_difference_as_percent_of_the_mean_size": 1.7, "mean_absolute_difference_in_changes_between_members_as_percent_of_their_mean_size": 15.5}, "B2GP-PLYP-D3(BJ) against ωB97M-V": {"on_each_member's_sign": {"agree": 3, "disagree": 0}, "on_each_pair's_order": {"agree": 3, "disagree": 0}, "mean_difference": -0.05, "mean_absolute_difference_as_percent_of_the_mean_size": 0.6, "mean_absolute_difference_in_changes_between_members_as_percent_of_their_mean_size": 12.6}, "CCSD(T) against ωB97M-V": {"on_each_member's_sign": {"agree": 3, "disagree": 0}, "on_each_pair's_order": {"agree": 3, "disagree": 0}, "mean_difference": 0.0467, "mean_absolute_difference_as_percent_of_the_mean_size": 0.7, "mean_absolute_difference_in_changes_between_members_as_percent_of_their_mean_size": 11.1}}}, {"quantity": "the threshold at 0 K of dissociative attachment, with the electron on what remains, in eV", "methods_and_checks": ["A threshold is the least energy that an electron has to bring for the parts at rest, with no barrier or resonance calculated, and a negative one means that the step gives out energy. Single points in PySCF, in a triple-zeta basis with diffuse functions (quadruple zeta for CCSD(T)), on ωB97X-D3(BJ) structures, with a shared spin–orbit shift and, unless the value is vertical, zero-point energy. A member may never have been made. Each ion has the lowest form that any start reached. Other isomers weren't searched for, and may lie lower. Thresholds of attachment aren't checked against measurements."], "members": [{"member": "e⁻ + MoF2 → MoF⁻ + F", "note": "The methods disagree on the spin of MoF⁻: the septet is lower in r²SCAN-D4, by up to 0.07 eV. The relaxed MoF⁻ is taken as the quintet in every method.", "ωB97M-V": 4.38, "PBE0-D3(BJ)": 4.47, "r²SCAN-D4": 4.63, "B2GP-PLYP-D3(BJ)": 4.48, "CCSD(T)": 4.31}, {"member": "e⁻ + MoOF2 → MoOF⁻ + F", "ωB97M-V": 4.2, "PBE0-D3(BJ)": 4.31, "r²SCAN-D4": 4.52, "B2GP-PLYP-D3(BJ)": 4.26, "CCSD(T)": 4.14}, {"member": "e⁻ + MoO2F2 → MoO2F⁻ + F", "ωB97M-V": 3.22, "PBE0-D3(BJ)": 3.39, "r²SCAN-D4": 3.73, "B2GP-PLYP-D3(BJ)": 3.54, "CCSD(T)": 3.3}], "agreement": {"margin": 0.05, "all methods": {"on_each_member's_sign": {"agree": 3, "disagree": 0}, "on_each_pair's_order": {"agree": 3, "disagree": 0}}, "PBE0-D3(BJ) against ωB97M-V": {"on_each_member's_sign": {"agree": 3, "disagree": 0}, "on_each_pair's_order": {"agree": 3, "disagree": 0}, "mean_difference": 0.123, "mean_absolute_difference_as_percent_of_the_mean_size": 3.1, "mean_absolute_difference_in_changes_between_members_as_percent_of_their_mean_size": 6.9}, "r²SCAN-D4 against ωB97M-V": {"on_each_member's_sign": {"agree": 3, "disagree": 0}, "on_each_pair's_order": {"agree": 3, "disagree": 0}, "mean_difference": 0.36, "mean_absolute_difference_as_percent_of_the_mean_size": 9.2, "mean_absolute_difference_in_changes_between_members_as_percent_of_their_mean_size": 22.4}, "B2GP-PLYP-D3(BJ) against ωB97M-V": {"on_each_member's_sign": {"agree": 3, "disagree": 0}, "on_each_pair's_order": {"agree": 3, "disagree": 0}, "mean_difference": 0.16, "mean_absolute_difference_as_percent_of_the_mean_size": 4.1, "mean_absolute_difference_in_changes_between_members_as_percent_of_their_mean_size": 22.4}, "CCSD(T) against ωB97M-V": {"on_each_member's_sign": {"agree": 3, "disagree": 0}, "on_each_pair's_order": {"agree": 3, "disagree": 0}, "mean_difference": -0.0167, "mean_absolute_difference_as_percent_of_the_mean_size": 1.8, "mean_absolute_difference_in_changes_between_members_as_percent_of_their_mean_size": 12.9}}}]}